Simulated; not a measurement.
{"formula": "K3Y2PuO6", "space_group": "C2/m", "property": "effective masses", "method": {"name": "r²SCAN without spin–orbit coupling or phonons, as the bare bands' conductivity masses, averaged over each edge's carriers at 300 K", "program": "The DFT code and BoltzTraP2 26.3.1"}, "notes": ["A carrier's mass is the harmonic mean over directions.", "The distance to the next band is the least at one k-point, among the states within 0.1 eV of the edge.", "The moments are held in their order, which a real crystal may have lost at 300 K. Another order, even of nearly the same energy, can halve or double a heavy mass.", "Values are capped at 50 mₑ. A heavier mass is only rough, and the interpolation's noise can make it far too light.", "In reality an actinide's 5f bands are much changed by spin–orbit coupling and by correlation, which are left out, so the figures for any edge that is made of them are only a rough guide.", "The remaining notes are on the crystal's structure and ground state.", "A partly filled 5f shell has several states in r²SCAN, and a calculation can end in one that is up to 0.1 eV per atom above the lowest, with another gap and another ranking of the magnetic orders.", "r²SCAN puts the filled 5f levels of plutonium too high and the empty ones too low, so the real gap may be much wider than r²SCAN's, as it was by 1.5 to 2 eV in our tests of three dioxides.", "With spin–orbit coupling a gap in r²SCAN is usually too narrow, so it needn't be nearer the real one than the gap without.", "r²SCAN can choose the wrong magnetic order, or give one to a crystal that really has none."], "caution": "Some of these results are doubtful; see the notes after them.", "structure": {"cell": {"a": 6.054, "b": 10.539, "c": 6.515, "beta": 108}, "sites": [["K", "2a", 0, 0, 0], ["K", "4g", 0, 0.3328, 0], ["Y", "4h", 0, 0.167, 0.5], ["Pu", "2d", 0, 0.5, 0.5], ["O", "4i", 0.2212, 0, 0.6875], ["O", "8j", 0.2327, 0.3288, 0.6878]], "relaxed_in": "r²SCAN", "starting_structure": "a calculated one from the Alexandria database"}, "values": {"electron_mass_mₑ": 31, "electron_masses_by_direction_mₑ": {"normal to the bc plane": 16, "along c": 45, "along b": "over 50"}, "electron_density_of_states_mass_mₑ": 13, "effective_density_of_conduction_states_at_300_K_per_cm3": 1.2e+21, "distance_to_the_next_conduction_band_of_its_spin_eV": 0.05, "hole_mass_mₑ": "over 50", "hole_masses_by_direction_mₑ": {"at 3° from a": 49, "along b": "over 50", "at 3° from the normal to the ab plane": "over 50"}, "hole_density_of_states_mass_mₑ": 23, "effective_density_of_valence_states_at_300_K_per_cm3": 2.8e+21, "distance_to_the_next_valence_band_of_its_spin_eV": 0.0}, "ground_state": {"method": "r²SCAN", "program": "dft", "energy_above_hull_meV_per_atom": 4, "magnetic_order": "antiferromagnetic"}, "notes_on_the_results": {"notes": ["Electrons: 15.5 mₑ normal to the bc plane, 45.4 along c and 100 along b, with a harmonic mean of 31.0. Their density-of-states mass, with all bands and valleys, is 12.9 mₑ. At the edge's own wavevector, the next band of its spin lies 0.28 eV higher. Among the states within 0.1 eV of the edge, that vertical distance falls to about 0.05 eV.", "Holes: 49.2 mₑ at 3° from a, 210 along b and 540 at 3° from the normal to the ab plane, with a harmonic mean of 110. Their density-of-states mass, with all bands and valleys, is 23.3 mₑ. At the edge's own wavevector, the next band of its spin lies 0.11 eV lower. Among the states within 0.1 eV of the edge, that vertical distance falls to zero.", "The gap of these bands, 1.16 eV, is well under HSE06's, 2.84, so their edges may be other states than the real ones, or have other shapes.", "The magnetic cell is twice as large as the crystal's primitive cell. That folds the bands, so the next band can be the same one, brought from another wavevector.", "The remaining notes are on the crystal's structure and ground state.", "The ground state's moments on plutonium are the spins alone, without the orbital moments that spin–orbit coupling brings. The real moments on plutonium, and their order, may be quite different, or they may vanish."], "on_the_method": {"known_error": "We have no test on magnets or on bands as narrow as its electrons' and holes', whose masses depend strongly on the functional, and whose real carriers often hop as small polarons."}}, "run_times": {"this_property": ["r²SCAN single point with band energies, 5 runs (24 atoms, 96 k-points, spin-polarised): from 96 s (bands at 50 k-points) to 3.6 min (bands at 320 k-points) on 16 vCPUs (Intel Xeon), summing to 12 min.", "BoltzTraP2, band interpolation and Boltzmann transport (24 atoms, 14 bands, 246 irreducible k-points): 5 s on 4 vCPUs (Intel Xeon).", "Together these used 3.1 vCPU-hours."]}}